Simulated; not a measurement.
{"material": "β-Al₁.₂₅In₀.₅Ga₀.₂₅O₃/β-Ga₂O₃ on β-Al₀.₅In₀.₂₅Ga₁.₂₅O₃(010)", "family": "junctions of β-Ga₂O₃'s alloys", "design": {"substrate": "beta-Al0.5In0.25Ga1.25O3", "face": "010", "first": "beta-Al1.25In0.5Ga0.25O3", "second": "beta-Ga2O3"}, "junction": "β-Al₁.₂₅In₀.₅Ga₀.₂₅O₃/β-Ga₂O₃ on β-Al₀.₅In₀.₂₅Ga₁.₂₅O₃(010)", "structure": "β-gallia", "substrate": "β-Al₀.₅In₀.₂₅Ga₁.₂₅O₃", "face": "(010)", "method": {"program": "dft", "version": "0.2.0 for most permittivities and relaxations of superlattices", "settings": "PAW at 520 eV. Each layer is relaxed in r²SCAN as a strained bulk crystal. Its band edges are those of a dielectric-dependent hybrid, which is PBE0 with its share of exact exchange set once to the inverse of the layer's electronic permittivity in r²SCAN. r²SCAN adds the shifts from a finer k-mesh and from spin–orbit coupling. The potentials at the atoms of an r²SCAN superlattice line up the two layers, whose middles are held while the interfaces relax, and the barriers are the mean of its two interfaces'."}, "check_against_measurements": {"summary": "The barrier for electrons was compared with 10 measured junctions of β-(Al,Ga)₂O₃ on β-Ga₂O₃ (Bhuiyan et al., 2020, 2021 and 2023; Wakabayashi et al., 2018), each a valence offset from photoemission plus measured gaps, with up to 52% Al, which was rounded to eighths. Its mean error was 0.07 eV in a value and 0.12 eV in a change between two junctions, but nine of the ten come from one laboratory and are uncertain by 0.15 to 0.2 eV, and four are on (100), which isn't offered here since its calculated value depends by up to 0.2 eV on where the alloy's cell is cut. The barrier for holes, on which the type of alignment rests, failed its check, and the face's effect, alloys with In or more Al, other substrates and the gaps are unchecked.", "properties": {"barrier for electrons": {"bar": "met", "least_change_taken_as_resolved": "0.2 eV"}}, "failed": {"barrier for holes": "an error in a change of 0.133 eV, against a bar of 0.06 and 0.125 for predicting no change"}}, "warnings": "An alloy is one small ordered cell, the interfaces are undoped, and the atoms don't vibrate. Whether a layer could be grown, or would relax its strain, separate or take another structure, is untested.", "definitions": "The barrier for electrons is the second layer's conduction edge less the first's, and that for holes is the first's valence edge less the second's. Of the four methods, the last is the result, and the only one that the check against measurements speaks of. The substrate only sets the lattice in the plane. Strain is positive under tension, against a lattice that in an alloy is interpolated linearly between calculated ones.", "barriers_from_the_first_layer_into_the_second_eV": {"r²SCAN": {"electrons": -0.427, "holes": 0.143}, "HSE06": {"electrons": -0.325, "holes": 0.118}, "dielectric-dependent hybrid": {"electrons": -0.449, "holes": -0.134}, "that hybrid with spin–orbit coupling": {"electrons": -0.449, "holes": -0.134}}, "calculated_alignment": "straddling (type I)", "layers": [{"material": "β-Al₁.₂₅In₀.₅Ga₀.₂₅O₃", "is_an_ordered_model_of_an_alloy": true, "strains_along_the_cell_vectors_in_the_plane_percent": [0.31, -0.12], "principal_strains_in_the_plane_percent": [-0.41, 0.43], "strain_along_the_growth_percent": 0.46, "mean_bonds_A": {"In–O": 2.138, "Al–O": 1.975, "Al–O in tetrahedra": 1.784, "Ga–O in tetrahedra": 1.825}, "electronic_permittivity_r2scan": 3.33, "share_of_exact_exchange": 0.301, "orbitals_of_the_edges_r2scan": {"valence": {"O 2p": 0.969, "Al 3p": 0.019}, "conduction": {"O 2s": 0.272, "O 2p": 0.115, "In 5s": 0.267, "In 5p": 0.021, "Al 3s": 0.173, "Al 3p": 0.009, "Ga 4s": 0.142}}, "gap_eV": {"r²SCAN": 3.261, "HSE06": 4.332, "dielectric-dependent hybrid": 5.575, "that hybrid with spin–orbit coupling": 5.577}, "structure_before_relaxing_A": {"symbols": ["O", "O", "O", "O", "O", "O", "O", "O", "O", "O", "O", "O", "In", "In", "Al", "Al", "Al", "Al", "Al", "Ga"], "cell": [[5.814, 0.0, 0.0], [-2.852713, 11.989287, 0.0], [0.0, 0.0, 3.051761]], "positions": [[0.168842, 1.978232, 0.0], [2.779763, 2.074147, 0.0], [0.079252, 5.946686, 0.0], [2.882035, 6.042601, 0.0], [0.181524, 9.91514, 0.0], [2.792444, 10.011055, 0.0], [4.308391, 0.047957, 1.52588], [1.607881, 3.920497, 1.52588], [4.218801, 4.016411, 1.52588], [-1.257514, 7.972876, 1.52588], [1.353406, 8.06879, 1.52588], [-1.347104, 11.94133, 1.52588], [3.018482, 4.076358, 0.0], [-0.057195, 7.912929, 0.0], [1.369162, 1.918286, 1.52588], [1.592125, 10.071001, 1.52588], [4.365386, 1.079036, 0.0], [-1.404099, 10.910251, 0.0], [0.022258, 4.915608, 1.52588], [2.939029, 7.073679, 1.52588]]}, "structure_after_relaxing_A": {"symbols": ["O", "O", "O", "O", "O", "O", "O", "O", "O", "O", "O", "O", "In", "In", "Al", "Al", "Al", "Al", "Al", "Ga"], "cell": [[5.814, 0.0, 0.0], [-2.852713, 11.989287, 0.0], [0.0, 0.0, 3.066079]], "positions": [[0.15569, 1.751031, 0.0], [2.73781, 1.855036, 0.0], [0.111163, 5.748668, 0.0], [2.839334, 6.156309, 0.0], [0.220652, 10.139079, 0.0], [2.793232, 10.243998, 0.0], [4.320418, 0.114166, 1.53304], [1.427732, 3.70949, 1.53304], [4.347372, 3.974724, 1.53304], [-1.339496, 8.087081, 1.53304], [1.502512, 8.306429, 1.53304], [-1.368802, 11.884297, 1.53304], [2.952997, 4.006779, 0.0], [0.035347, 7.94525, 0.0], [1.29917, 1.734338, 1.53304], [1.639493, 10.268427, 1.53304], [4.346973, 1.003498, 0.0], [-1.39159, 10.982185, 0.0], [0.037476, 4.822029, 1.53304], [2.945384, 7.160057, 1.53304]]}}, {"material": "β-Ga₂O₃", "is_an_ordered_model_of_an_alloy": false, "strains_along_the_cell_vectors_in_the_plane_percent": [0.09, 0.57], "principal_strains_in_the_plane_percent": [-0.04, 0.88], "strain_along_the_growth_percent": -0.29, "mean_bonds_A": {"Ga–O": 2.001, "Ga–O in tetrahedra": 1.846}, "electronic_permittivity_r2scan": 3.78, "share_of_exact_exchange": 0.265, "orbitals_of_the_edges_r2scan": {"valence": {"O 2p": 0.986, "Ga 4p": 0.006, "Ga 3d": 0.007}, "conduction": {"O 2s": 0.317, "O 2p": 0.009, "Ga 4s": 0.661, "Ga 4p": 0.013}}, "gap_eV": {"r²SCAN": 2.977, "HSE06": 4.124, "dielectric-dependent hybrid": 4.993, "that hybrid with spin–orbit coupling": 4.993}, "structure_before_relaxing_A": {"symbols": ["O", "O", "O", "O", "O", "O", "O", "O", "O", "O", "O", "O", "Ga", "Ga", "Ga", "Ga", "Ga", "Ga", "Ga", "Ga"], "cell": [[5.814, 0.0, 0.0], [-2.852713, 11.989287, 0.0], [0.0, 0.0, 3.031392]], "positions": [[0.168842, 1.978232, 0.0], [2.779763, 2.074147, 0.0], [0.079252, 5.946686, 0.0], [2.882035, 6.042601, 0.0], [0.181524, 9.91514, 0.0], [2.792444, 10.011055, 0.0], [4.308391, 0.047957, 1.515696], [1.607881, 3.920497, 1.515696], [4.218801, 4.016411, 1.515696], [-1.257514, 7.972876, 1.515696], [1.353406, 8.06879, 1.515696], [-1.347104, 11.94133, 1.515696], [3.018482, 4.076358, 0.0], [-0.057195, 7.912929, 0.0], [1.369162, 1.918286, 1.515696], [1.592125, 10.071001, 1.515696], [4.365386, 1.079036, 0.0], [-1.404099, 10.910251, 0.0], [0.022258, 4.915608, 1.515696], [2.939029, 7.073679, 1.515696]]}, "structure_after_relaxing_A": {"symbols": ["O", "O", "O", "O", "O", "O", "O", "O", "O", "O", "O", "O", "Ga", "Ga", "Ga", "Ga", "Ga", "Ga", "Ga", "Ga"], "cell": [[5.814, 0.0, 0.0], [-2.852713, 11.989287, 0.0], [0.0, 0.0, 3.030202]], "positions": [[0.165378, 1.960972, -0.0], [2.786374, 2.08169, -0.0], [0.075015, 5.95432, -0.0], [2.886272, 6.034967, 0.0], [0.174913, 9.907597, -0.0], [2.795909, 10.028315, 0.0], [4.312629, 0.040323, 1.515101], [1.601269, 3.912953, 1.515101], [4.222266, 4.033672, 1.515101], [-1.260979, 7.955615, 1.515101], [1.360018, 8.076334, 1.515101], [-1.351342, 11.948964, 1.515101], [3.008225, 4.09152, -0.0], [-0.046938, 7.897767, -0.0], [1.379418, 1.903123, 1.515101], [1.581868, 10.086164, 1.515101], [4.36685, 1.080114, 0.0], [-1.405563, 10.909173, -0.0], [0.020794, 4.91453, 1.515101], [2.940493, 7.074757, 1.515101]]}}], "superlattice": {"thicknesses_A": {"β-Al₁.₂₅In₀.₅Ga₀.₂₅O₃": 10.7, "β-Ga₂O₃": 10.6}, "atoms_held": [2, 5, 9, 12, 16, 19, 22, 25, 29, 32, 36, 39, 44, 47, 50, 53, 58, 61, 64, 67, 71, 74, 78, 81, 85, 88, 93, 96, 100, 103, 107, 110, 113, 116, 121, 124, 127, 130, 135, 138], "structure_before_relaxing_A": {"symbols": ["O", "O", "O", "O", "O", "O", "O", "O", "O", "O", "O", "O", "O", "O", "O", "O", "O", "O", "O", "O", "O", "O", "O", "O", "O", "O", "O", "O", "O", "O", "O", "O", "O", "O", "O", "O", "O", "O", "O", "O", "O", "O", "In", "In", "In", "In", "In", "In", "In", "Al", "Al", "Al", "Al", "Al", "Al", "Al", "Al", "Al", "Al", "Al", "Al", "Al", "Al", "Al", "Al", "Al", "Ga", "Ga", "Ga", "Ga", "O", "O", "O", "O", "O", "O", "O", "O", "O", "O", "O", "O", "O", "O", "O", "O", "O", "O", "O", "O", "O", "O", "O", "O", "O", "O", "O", "O", "O", "O", "O", "O", "O", "O", "O", "O", "O", "O", "O", "O", "O", "O", "Ga", "Ga", "Ga", "Ga", "Ga", "Ga", "Ga", "Ga", "Ga", "Ga", "Ga", "Ga", "Ga", "Ga", "Ga", "Ga", "Ga", "Ga", "Ga", "Ga", "Ga", "Ga", "Ga", "Ga", "Ga", "Ga", "Ga", "Ga"], "cell": [[5.814, 0.0, 0.0], [-2.852713, 11.989287, 0.0], [0.0, 0.0, 21.336984]], "positions": [[0.15569, 1.751031, -0.0], [0.15569, 1.751031, 3.066079], [0.15569, 1.751031, 6.132158], [0.15569, 1.751031, 9.198237], [2.73781, 1.855036, 3.066079], [2.73781, 1.855036, 6.132158], [2.73781, 1.855036, 9.198237], [0.111163, 5.748668, -0.0], [0.111163, 5.748668, 3.066079], [0.111163, 5.748668, 6.132158], [0.111163, 5.748668, 9.198237], [2.839334, 6.156309, 3.066079], [2.839334, 6.156309, 6.132158], [2.839334, 6.156309, 9.198237], [0.220652, 10.139079, -0.0], [0.220652, 10.139079, 3.066079], [0.220652, 10.139079, 6.132158], [0.220652, 10.139079, 9.198237], [2.793232, 10.243998, 3.066079], [2.793232, 10.243998, 6.132158], [2.793232, 10.243998, 9.198237], [4.320418, 0.114166, 1.53304], [4.320418, 0.114166, 4.599119], [4.320418, 0.114166, 7.665198], [1.427732, 3.70949, 1.53304], [1.427732, 3.70949, 4.599119], [1.427732, 3.70949, 7.665198], [1.427732, 3.70949, 10.731277], [4.347372, 3.974724, 1.53304], [4.347372, 3.974724, 4.599119], [4.347372, 3.974724, 7.665198], [-1.339496, 8.087081, 1.53304], [-1.339496, 8.087081, 4.599119], [-1.339496, 8.087081, 7.665198], [-1.339496, 8.087081, 10.731277], [1.502512, 8.306429, 1.53304], [1.502512, 8.306429, 4.599119], [1.502512, 8.306429, 7.665198], [-1.368802, 11.884297, 1.53304], [-1.368802, 11.884297, 4.599119], [-1.368802, 11.884297, 7.665198], [-1.368802, 11.884297, 10.731277], [2.952997, 4.006779, -0.0], [2.952997, 4.006779, 3.066079], [2.952997, 4.006779, 6.132158], [2.952997, 4.006779, 9.198237], [0.035347, 7.94525, 3.066079], [0.035347, 7.94525, 6.132158], [0.035347, 7.94525, 9.198237], [1.29917, 1.734338, 1.53304], [1.29917, 1.734338, 4.599119], [1.29917, 1.734338, 7.665198], [1.639493, 10.268427, 1.53304], [1.639493, 10.268427, 4.599119], [1.639493, 10.268427, 7.665198], [1.639493, 10.268427, 10.731277], [4.346973, 1.003498, -0.0], [4.346973, 1.003498, 3.066079], [4.346973, 1.003498, 6.132158], [4.346973, 1.003498, 9.198237], [-1.39159, 10.982185, 3.066079], [-1.39159, 10.982185, 6.132158], [-1.39159, 10.982185, 9.198237], [0.037476, 4.822029, 1.53304], [0.037476, 4.822029, 4.599119], [0.037476, 4.822029, 7.665198], [2.945384, 7.160057, 1.53304], [2.945384, 7.160057, 4.599119], [2.945384, 7.160057, 7.665198], [2.945384, 7.160057, 10.731277], [0.165378, 1.960972, 12.246378], [0.165378, 1.960972, 15.27658], [0.165378, 1.960972, 18.306781], [2.786374, 2.08169, 12.246378], [2.786374, 2.08169, 15.27658], [2.786374, 2.08169, 18.306781], [2.786374, 2.08169, -0.0], [0.075015, 5.95432, 12.246378], [0.075015, 5.95432, 15.27658], [0.075015, 5.95432, 18.306781], [2.886272, 6.034967, 12.246378], [2.886272, 6.034967, 15.27658], [2.886272, 6.034967, 18.306781], [2.886272, 6.034967, -0.0], [0.174913, 9.907597, 12.246378], [0.174913, 9.907597, 15.27658], [0.174913, 9.907597, 18.306781], [2.795909, 10.028315, 12.246378], [2.795909, 10.028315, 15.27658], [2.795909, 10.028315, 18.306781], [2.795909, 10.028315, -0.0], [4.312629, 0.040323, 10.731276], [4.312629, 0.040323, 13.761478], [4.312629, 0.040323, 16.79168], [4.312629, 0.040323, 19.821882], [1.601269, 3.912953, 13.761478], [1.601269, 3.912953, 16.79168], [1.601269, 3.912953, 19.821882], [4.222266, 4.033672, 10.731276], [4.222266, 4.033672, 13.761478], [4.222266, 4.033672, 16.79168], [4.222266, 4.033672, 19.821882], [-1.260979, 7.955615, 13.761478], [-1.260979, 7.955615, 16.79168], [-1.260979, 7.955615, 19.821882], [1.360018, 8.076334, 10.731276], [1.360018, 8.076334, 13.761478], [1.360018, 8.076334, 16.79168], [1.360018, 8.076334, 19.821882], [-1.351342, 11.948964, 13.761478], [-1.351342, 11.948964, 16.79168], [-1.351342, 11.948964, 19.821882], [3.008225, 4.09152, 12.246378], [3.008225, 4.09152, 15.27658], [3.008225, 4.09152, 18.306781], [-0.046938, 7.897767, 12.246378], [-0.046938, 7.897767, 15.27658], [-0.046938, 7.897767, 18.306781], [-0.046938, 7.897767, -0.0], [1.379418, 1.903123, 10.731276], [1.379418, 1.903123, 13.761478], [1.379418, 1.903123, 16.79168], [1.379418, 1.903123, 19.821882], [1.581868, 10.086164, 13.761478], [1.581868, 10.086164, 16.79168], [1.581868, 10.086164, 19.821882], [4.36685, 1.080114, 12.246378], [4.36685, 1.080114, 15.27658], [4.36685, 1.080114, 18.306781], [-1.405563, 10.909173, 12.246378], [-1.405563, 10.909173, 15.27658], [-1.405563, 10.909173, 18.306781], [-1.405563, 10.909173, -0.0], [0.020794, 4.91453, 10.731276], [0.020794, 4.91453, 13.761478], [0.020794, 4.91453, 16.79168], [0.020794, 4.91453, 19.821882], [2.940493, 7.074757, 13.761478], [2.940493, 7.074757, 16.79168], [2.940493, 7.074757, 19.821882]]}, "structure_after_relaxing_A": {"symbols": ["O", "O", "O", "O", "O", "O", "O", "O", "O", "O", "O", "O", "O", "O", "O", "O", "O", "O", "O", "O", "O", "O", "O", "O", "O", "O", "O", "O", "O", "O", "O", "O", "O", "O", "O", "O", "O", "O", "O", "O", "O", "O", "In", "In", "In", "In", "In", "In", "In", "Al", "Al", "Al", "Al", "Al", "Al", "Al", "Al", "Al", "Al", "Al", "Al", "Al", "Al", "Al", "Al", "Al", "Ga", "Ga", "Ga", "Ga", "O", "O", "O", "O", "O", "O", "O", "O", "O", "O", "O", "O", "O", "O", "O", "O", "O", "O", "O", "O", "O", "O", "O", "O", "O", "O", "O", "O", "O", "O", "O", "O", "O", "O", "O", "O", "O", "O", "O", "O", "O", "O", "Ga", "Ga", "Ga", "Ga", "Ga", "Ga", "Ga", "Ga", "Ga", "Ga", "Ga", "Ga", "Ga", "Ga", "Ga", "Ga", "Ga", "Ga", "Ga", "Ga", "Ga", "Ga", "Ga", "Ga", "Ga", "Ga", "Ga", "Ga"], "cell": [[5.814, 0.0, 0.0], [-2.852713, 11.989287, 0.0], [0.0, 0.0, 21.336984]], "positions": [[0.127165, 1.812444, 0.091696], [0.146634, 1.770302, 3.085348], [0.15569, 1.751031, 6.132158], [0.1201, 1.811809, 9.127984], [2.741256, 1.882209, 3.07374], [2.73781, 1.855036, 6.132158], [2.758753, 1.893385, 9.138036], [0.111245, 5.922565, 0.092751], [0.132585, 5.762581, 3.09777], [0.111163, 5.748668, 6.132158], [0.094338, 5.772343, 9.123271], [2.886431, 6.203691, 3.034671], [2.839334, 6.156309, 6.132158], [2.874382, 6.194487, 9.217107], [0.206783, 9.975877, 0.051149], [0.214297, 10.117821, 3.063762], [0.220652, 10.139079, 6.132158], [0.205776, 10.100297, 9.207581], [2.794438, 10.197921, 3.075887], [2.793232, 10.243998, 6.132158], [2.789562, 10.182551, 9.178041], [4.310312, 0.071488, 1.560703], [4.320418, 0.114166, 4.599119], [4.316276, 0.088111, 7.652313], [1.446419, 3.761573, 1.529166], [1.427732, 3.70949, 4.599119], [1.445829, 3.721589, 7.670786], [1.544244, 3.83188, 10.818128], [4.382087, 4.011497, 1.52679], [4.347372, 3.974724, 4.599119], [4.343051, 3.968985, 7.674408], [-1.259511, 8.054718, 1.386167], [-1.339496, 8.087081, 4.599119], [-1.344238, 8.109078, 7.675676], [-1.30107, 8.02031, 10.887778], [1.436791, 8.245278, 1.460706], [1.502512, 8.306429, 4.599119], [1.478373, 8.296512, 7.679302], [-1.367965, 11.926359, 1.608717], [-1.368802, 11.884297, 4.599119], [-1.372158, 11.887314, 7.661857], [-1.361335, 11.894518, 10.657579], [3.009603, 4.047331, -0.027537], [2.965942, 4.050886, 3.052444], [2.952997, 4.006779, 6.132158], [2.985354, 4.058575, 9.23887], [0.015102, 7.922536, 3.027725], [0.035347, 7.94525, 6.132158], [-0.010121, 7.916205, 9.252886], [1.318117, 1.785181, 1.581049], [1.29917, 1.734338, 4.599119], [1.319043, 1.755707, 7.641809], [1.59263, 10.202714, 1.580535], [1.639493, 10.268427, 4.599119], [1.633178, 10.236888, 7.6442], [1.593019, 10.184088, 10.673412], [4.345756, 1.012901, 0.065596], [4.342503, 1.013076, 3.072296], [4.346973, 1.003498, 6.132158], [4.340925, 1.005366, 9.159825], [-1.400318, 10.962246, 3.089389], [-1.39159, 10.982185, 6.132158], [-1.405493, 10.946705, 9.162096], [0.061306, 4.885757, 1.546794], [0.037476, 4.822029, 4.599119], [0.03959, 4.805444, 7.639196], [2.960967, 7.205533, 1.480976], [2.945384, 7.160057, 4.599119], [2.938872, 7.17376, 7.669432], [2.932737, 7.133224, 10.802497], [0.164033, 1.890029, 12.229376], [0.165378, 1.960972, 15.27658], [0.163844, 1.907008, 18.309948], [2.771639, 2.043422, 12.252927], [2.786374, 2.08169, 15.27658], [2.773509, 2.066361, 18.310533], [2.761957, 1.897337, 0.087981], [0.096908, 5.993089, 12.234187], [0.075015, 5.95432, 15.27658], [0.104913, 5.987577, 18.299121], [2.869089, 6.015291, 12.257603], [2.886272, 6.034967, 15.27658], [2.890158, 6.042883, 18.315926], [2.880914, 6.153055, -0.002798], [0.197155, 9.961711, 12.211321], [0.174913, 9.907597, 15.27658], [0.180394, 9.925983, 18.309444], [2.747195, 10.120212, 12.171214], [2.795909, 10.028315, 15.27658], [2.783763, 10.040745, 18.332366], [2.760033, 10.122453, 0.092313], [4.310458, 0.059495, 10.660418], [4.303671, 0.049308, 13.760241], [4.312629, 0.040323, 16.79168], [4.310486, 0.090878, 19.891154], [1.591842, 3.90501, 13.768115], [1.601269, 3.912953, 16.79168], [1.539681, 3.857294, 19.747571], [4.273815, 3.978446, 10.883434], [4.231177, 4.038537, 13.787208], [4.222266, 4.033672, 16.79168], [4.307242, 4.009079, 19.679174], [-1.267832, 7.971715, 13.78589], [-1.260979, 7.955615, 16.79168], [-1.226068, 7.976921, 19.803435], [1.431619, 8.218315, 10.811805], [1.371826, 8.095394, 13.76443], [1.360018, 8.076334, 16.79168], [1.372106, 8.118817, 19.829326], [-1.358672, 11.926895, 13.74942], [-1.351342, 11.948964, 16.79168], [-1.35846, 11.913938, 19.842726], [2.991738, 4.044714, 12.308626], [3.008225, 4.09152, 15.27658], [3.000381, 4.070463, 18.267758], [-0.0212, 7.960313, 12.308946], [-0.046938, 7.897767, 15.27658], [-0.031017, 7.928164, 18.285637], [0.005806, 7.948281, -0.044445], [1.320489, 1.813859, 10.679292], [1.370437, 1.871449, 13.750043], [1.379418, 1.903123, 16.79168], [1.309482, 1.839594, 19.863559], [1.593672, 10.118913, 13.739594], [1.581868, 10.086164, 16.79168], [1.587744, 10.148817, 19.86921], [4.348473, 1.049006, 12.213485], [4.36685, 1.080114, 15.27658], [4.34738, 1.068119, 18.325578], [-1.413067, 10.911376, 12.209826], [-1.405563, 10.909173, 15.27658], [-1.410108, 10.911343, 18.310013], [-1.404134, 10.926824, 0.063588], [0.023979, 4.892475, 10.756714], [0.0227, 4.929719, 13.748827], [0.020794, 4.91453, 16.79168], [0.0398, 4.968431, 19.824674], [2.944187, 7.070382, 13.765684], [2.940493, 7.074757, 16.79168], [2.960723, 7.13609, 19.793664]]}}, "run_times": ["r²SCAN relaxation of a strained layer in the DFT code, 2 runs (20 atoms): 27 to 29 s each on 16 vCPUs (AMD EPYC, Intel Xeon).", "r²SCAN bands and permittivity of a strained layer in the DFT code, 2 runs (20 atoms): 127 to 193 s each on 16 vCPUs (Intel Xeon).", "r²SCAN, HSE06, dielectric-dependent hybrid and spin–orbit levels of a strained layer in the DFT code, 2 runs (20 atoms): 101 to 165 s each on 16 vCPUs (Intel Xeon).", "r²SCAN relaxation of the superlattice (140 atoms): 121 s on 16 vCPUs (AMD EPYC)."]}